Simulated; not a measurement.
{"formula": "Ru3Al2Si3", "space_group": "P-1", "property": "point defect", "of": {"defect": "Al vacancy", "site": ["Al", "2i", 0.4219, 0.6749, 0.0592]}, "method": {"name": "HSE06 supercell at one k-point, with the atoms held where r²SCAN left them after a search in PBEsol, and corrected for its size", "program": "VASP 6.6.1, with our DFT code for the band gap and the permittivities, and pydefect 0.10.1 for the correction"}, "notes": ["At a charge of −1 or above, the vacancy's holes can bond the anions around it in many ways. So further starting structures brought those anions together, or moved one towards the empty site. The most promising new structures, if any, were also relaxed in r²SCAN, and count where it finds them clearly lower. A still lower one isn't ruled out.", "The remaining notes are on the crystal's structure and ground state.", "In an intermetallic compound, boride, carbide or silicide of a transition metal, the gap in r²SCAN can be too wide as well as too narrow."], "caution": "Some of these results are doubtful; see the notes after them.", "structure": {"cell": {"a": 4.756, "b": 6.635, "c": 7.817, "alpha": 102.7, "beta": 106.35, "gamma": 100.59}, "sites": [["Ru", "2i", 0.0399, 0.2886, 0.4217], ["Ru", "2i", 0.1372, 0.32, 0.0571], ["Ru", "2i", 0.3683, 0.0269, 0.2343], ["Al", "2i", 0.048, 0.643, 0.2681], ["Al", "2i", 0.4219, 0.6749, 0.0592], ["Si", "2i", 0.1891, 0.9771, 0.8884], ["Si", "2i", 0.2657, 0.0253, 0.5227], ["Si", "2i", 0.4589, 0.5848, 0.6484]], "relaxed_in": "r²SCAN", "starting_structure": "a guess, made by putting other elements into another crystal's structure, and relaxing or resizing it with learned potentials"}, "values": {"host_band_gap_eV": 0.6, "stable_charges": null, "transition_levels": [{"charges": "0/-1", "above_valence_band_eV": null, "below_conduction_band_eV": null}, {"charges": "-1/-2", "above_valence_band_eV": null, "below_conduction_band_eV": null}, {"charges": "-2/-3", "above_valence_band_eV": null, "below_conduction_band_eV": null}]}, "ground_state": {"method": "r²SCAN", "program": "our DFT code", "energy_above_hull_meV_per_atom": 0, "magnetic_order": "none"}, "notes_on_the_results": {"notes": ["Charges from +1 to −3 were calculated, in a supercell of 80 atoms whose images lie 10.5 Å apart. There, at one mean-value k-point, away from Γ, VASP relaxed 20 defect structures with PBEsol, and then, with r²SCAN, the best at each charge that the defect held. A relaxation stops, often at its first step in the second functional, once it is predicted to gain under 4 meV more in the first or 8 meV in the second, and that gain is counted. One that runs out of steps may have up to 50 meV left. The size correction (after Kumagai and Oba) uses a static permittivity of 35 to 43 by axis, from our DFT code's perturbation theory with r²SCAN. That functional gives this crystal a direct gap of only 0.19 eV, so the permittivity is a rough one, from a coarse k-mesh that avoids the points of high symmetry. Of two sites it is on the one that is lowest at a charge of −3, by 0.13 eV in PBEsol. Its other charges were started only there, and on another site its levels may differ.", "VASP then ran HSE06 on three of the defect's structures and on the perfect cell, with the atoms held. Those are the states that were stable in r²SCAN or might become so, and the hybrid hasn't tested any other charge. The valence-band top is the perfect cell's highest level, moved by r²SCAN's step from its k-point to the true top, and the gap of 0.6 eV is HSE06's by our DFT code.", "A carrier is widely spread in the hybrid. In so small a cell its exchange with itself and the size correction then make its level too deep, so that isn't settled. In our tests such acceptors came out 0.15 to 0.35 eV deeper than measured.", "As the Fermi level rises through the gap, the defect's charge seems to go from 0 to −1, then −2, then −3. (0/−1) isn't settled: at a charge of 0, a further hole may well be held like the one before it, but this method can't show by how much. (−1/−2) isn't settled: at a charge of −1, a further hole may well be held like the one before it, but this method can't show by how much. (−2/−3) isn't settled, and came out 0.08 eV above the valence-band top and 0.52 eV below the conduction-band bottom. It isn't known whether the defect can turn positive.", "Counting from the valence-band top, the study from r²SCAN's energies, in the same gap, has (0/−1) shallow, under 0.01 eV from the valence-band top by a hydrogen-like model; (−1/−2) shallow, under 0.01 eV from the valence-band top by a hydrogen-like model; (−2/−3) shallow, about 0.017 eV from the valence-band top by a hydrogen-like model.", "At a charge of −3, its 4 nearest Ru (at first 2.49 to 2.57 Å away) move about 0.05 Å outwards, its 2 nearest Si (at first 2.55 to 2.86 Å away) move about 0.15 Å inwards, and its 3 nearest Al (at first 2.62 to 2.94 Å away) move about 0.15 Å inwards. At a charge of −2, with one unpaired electron and 47% of the atoms' spin on six Ru, its 4 nearest Ru (at first 2.49 to 2.57 Å away) move about 0.05 Å outwards, its 2 nearest Si (at first 2.55 to 2.86 Å away) move about 0.15 Å inwards, and its 3 nearest Al (at first 2.62 to 2.94 Å away) move about 0.15 Å inwards.", "At a charge of −2 a carrier has a wide orbital, which in so small a cell gains up to 0.12 eV too much by exchange with itself, so it may be bound that much less.", "These further numbers aren't settled. By HSE06's own states, at −1, −2 and −3, (−1/−2) lies 0.01 eV inside the valence band. The energy of so spread a hole depends on the cell. At its one k-point, the perfect crystal's highest filled level lies 0.45 eV below the valence-band top, and the hole gains up to 0.12 eV by exchange with itself."], "on_the_method": {"known_error": "This sort of defect wasn't checked systematically, but donors' levels deeper than 0.1 eV were 0.3 eV from measured ones on average, and anion vacancies' 0.5 eV."}}, "run_times": {"this_property": ["Our DFT code, r²SCAN single point (16 atoms, 45 k-points): 10 s on 4 vCPUs (AMD EPYC).", "Our DFT code, HSE06 single point with band energies, 2 runs (16 atoms, 72 k-points): 4.1 min (bands at 5 k-points) and 4.9 min (bands at 7 k-points) on 16 vCPUs (AMD EPYC).", "Our DFT code, r²SCAN single point with band energies (16 atoms, 96 k-points, bands at 4 k-points): 7 s on 16 vCPUs (AMD EPYC).", "Our DFT code, r²SCAN DFPT permittivity and Born charges with their ground state (16 atoms, 45 k-points): 2.4 min on 16 vCPUs (AMD EPYC).", "Our DFT code, r²SCAN DFPT Γ-point phonons with their ground state (16 atoms, 45 k-points): 44 s on 16 vCPUs (AMD EPYC).", "pydefect, finite-size charge corrections, 23 runs: 2 to 4 s each on 4 vCPUs, summing to 64 s.", "Its runs, timed or not, include those on the perfect crystal, and the semilocal search for the defect's structures."]}}